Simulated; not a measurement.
{"formula": "NiRh2Sn4", "space_group": "R-3m", "property": "Bader charges", "method": {"name": "r²SCAN, with Bader's analysis of the density", "program": "our DFT code", "known_error": "In our tests on over 100 crystals, our DFT code's and VASP's mean charges of an element differed by 0.01 e in the median, and by about 0.3 e at most, in perchlorates, where our DFT code's match a calculation with all the electrons."}, "notes": ["Sites are numbered by element in the order of the structure's list, and are given only where an element's atoms differ by 0.05 e or more.", "A Bader charge is not an oxidation state: in a salt it's usually smaller, and in an alloy it also counts how the atoms share the space.", "Our own script averages the atoms' charges, and gives any maximum of the density on a bond between two like atoms of a non-metal or metalloid to those atoms.", "Electrons between the atoms, as in an electride, count as an atom's unless the density has a maximum there.", "The values leave out spin–orbit coupling."], "values": {"mean_charges_e": {"Ni": -0.32, "Rh": -0.86, "Sn": 0.51}, "charges_of_unlike_sites_e": {"Sn1": 0.54, "Sn2": 0.49}, "mean_basin_volumes_Å3": {"Ni": 14.3, "Rh": 20.1, "Sn": 20.5}}, "structure": {"cell": {"a": 4.119, "c": 27.878}, "sites": [["Ni", "3a", 0, 0, 0], ["Rh", "6c", 0, 0, 0.0942], ["Sn", "6c", 0, 0, 0.1995], ["Sn", "6c", 0, 0, 0.3767]], "relaxed_in": "r²SCAN", "starting_structure": "a calculated one from the Alexandria database"}, "ground_state": {"method": "r²SCAN", "program": "our DFT code", "energy_above_hull_meV_per_atom": 59, "magnetic_order": "none"}, "run_times": {"this_property": ["Our DFT code, r²SCAN single point with Bader charges (7 atoms, 722 k-points): 23 s on 4 vCPUs (Intel Xeon)."]}}